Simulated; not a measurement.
{"formula": "InAl3As4", "space_group": "P-43m", "property": "a dopant's or impurity's charge states, levels and formation energy", "of": {"defect": "interstitial Mg"}, "series": ["Guests between the atoms in InAl3As4 (P-43m)", "Mg between the atoms in different crystals"], "results": {"r²SCAN": {"method": {"name": "r²SCAN supercell at one k-point, searched from several starting structures in PBEsol, corrected for its size, and set against HSE06's band edges, with the energies of the states that are stable or nearly so from a larger supercell of 96 atoms", "program": "VASP 6.6.1 for the supercells and the alignment of the band edges, and our DFT code for the host's permittivities, gap in HSE06 and competing phases, with our own scripts for the search, the relaxations and the size correction", "known_error": "As it's run here, against 10 measured levels of interstitials (all in Si or Ge), this method was 0.08 eV off on average, or 7% of the gap (18% at worst), where guessing mid-gap is 27% off. Any that it didn't find in the gap (2) count as at its edge. That passed our mark. The tests of the method as it's run here weren't blind: the calculation, and our rules for which values count, were refined after results on those cases had been seen, though nothing was fitted to them. Formation energies were checked only for 8 interstitial 3d metals in Si, and were 0.43 eV (16%) from measured ones on average, and mostly too low.", "formation_energies": "They are VASP's, all shifted by under 0.01 eV, which is our DFT code's difference from it on single points at a charge of +2, each with its own elements. That is because VASP's PAW files here are lighter."}, "values": {"host_band_gap_in_HSE06_eV": 2.15, "stable_charges": [2, 0], "further_charges_may_be_stable": true, "transition_levels": [{"charges": "+2/0", "above_valence_band_eV": 1.66, "below_conduction_band_eV": 0.49}], "formation_energy_with_fermi_level_at_valence_band_top_eV": {"+2": -0.19, "+1": 1.75, "0": 3.12}, "formation_energy_with_fermi_level_in_mid_gap_eV": 1.96, "growth_for_these_energies": {"favours_the_defect": "most", "chemical_potentials_from_elements_at_0_K_eV": {"Mg": -0.8}, "in_equilibrium_with": ["the phases into which the crystal would decompose, in its place", "elemental In", "solid InAs from the Materials Project", "solid Mg₃As₂ from the Materials Project"]}}, "bader_charges": {"method": "Bader's partition of r²SCAN's density in our DFT code, on VASP's structures and spins, in units of e. They are usually much smaller than formal charges.", "by_the_cell's_charge": {"+2": {"guest": 1.64, "nearest_neighbours": [{"element": "In", "count": 2, "mean_charge": 0.79, "in_the_perfect_crystal": 0.83}, {"element": "Al", "count": 4, "mean_charge": 2.07, "in_the_perfect_crystal": 2.09}, {"element": "As", "count": 4, "mean_charge": -1.88, "in_the_perfect_crystal": -1.78}]}, "0": {"guest": 1.58, "nearest_neighbours": [{"element": "In", "count": 1, "mean_charge": 0.18, "in_the_perfect_crystal": 0.83}, {"element": "As", "count": 4, "mean_charge": -2.01, "in_the_perfect_crystal": -1.78}]}}}, "second_code": {"method": "Our DFT code repeated the stable states in r²SCAN as single points on VASP's structures and spins, with its own PAW files and its own energies of the elements. It then searched each for a lower electronic state, with the spin free and the atoms held. The structures, the band edges, any change in a larger supercell and any hydrogen-like estimate are taken from the first calculation, so those aren't checked.", "levels_above_valence_band": {"(+2/0)": {"VASP_eV": 1.66, "dft_eV": 1.67, "difference_as_percent_of_the_gap": 0.4}}, "formation_energy_from_the_elements_in_mid_gap": {"VASP_eV": 1.16, "dft_eV": 1.16, "difference_as_percent": -0.3}, "search_by_charge": {"+2": "It found no state more than 0.05 eV lower.", "0": "It found no state more than 0.05 eV lower."}}}, "HSE06": {"method": {"name": "HSE06 supercell at one k-point, with the atoms relaxed from where r²SCAN left them after a search in PBEsol, and corrected for its size, with r²SCAN's changes of energy in a larger supercell of 96 atoms", "program": "Our DFT code, after the semilocal runs in VASP 6.6.1, with our own scripts for the search, the relaxations and the size correction", "known_error": "As it's run here, against 9 measured levels of interstitials (all in Si or Ge), this method was 0.13 eV off on average, or 12% of the gap (28% at worst), where guessing mid-gap is 26% off. Any that it didn't find in the gap (2) count as at its edge. That missed our pass mark, since it lacked over a fifth of the levels. It gave no value for 1 more. The tests of the method as it's run here weren't blind: the calculation, and our rules for which values count, were refined after results on those cases had been seen, though nothing was fitted to them."}, "values": {"host_band_gap_eV": 2.15, "stable_charges": [2, 0], "further_charges_may_be_stable": true, "transition_levels": [{"charges": "+2/0", "above_valence_band_eV": 1.65, "below_conduction_band_eV": 0.5}]}}, "DD-RSH-CAM": {"method": {"name": "DD-RSH-CAM supercell at one k-point, with the atoms relaxed from where r²SCAN left them after a search in PBEsol, and corrected for its size, with r²SCAN's changes of energy in a larger supercell of 96 atoms", "program": "Our DFT code, after the semilocal runs in VASP 6.6.1, with our own scripts for the search, the relaxations and the size correction", "known_error": "As it's run here, against 9 measured levels of interstitials (all in Si or Ge), this method was 0.23 eV off on average, or 20% of the gap (54% at worst), and mostly too high, where guessing mid-gap is 26% off. Any that it didn't find in the gap (2) count as at its edge. That missed our pass mark, since it lacked over a fifth of the levels. It gave no value for 1 more. The tests of the method as it's run here weren't blind: the calculation, and our rules for which values count, were refined after results on those cases had been seen, though nothing was fitted to them."}, "values": {"host_band_gap_eV": 2.26, "stable_charges": [2, 0], "further_charges_may_be_stable": true, "transition_levels": [{"charges": "+2/0", "above_valence_band_eV": 1.72, "below_conduction_band_eV": 0.53}]}}}, "agreement": "The functionals r²SCAN, HSE06 and DD-RSH-CAM agree that this defect can turn positive (a donor level), and that it is stable at a charge of +2 and 0. A level counts here however deep it is, and needn't dope the crystal. Further charges may be stable in each. The one level that can be compared is (+2/0): r²SCAN, HSE06 and DD-RSH-CAM put it 77%, 77% and 76% of the way up their gaps, and differ by 1% of the gap. These results aren't independent: the hybrids start from r²SCAN's structures and spins, or from each other's, and try no other charge, and r²SCAN takes HSE06's band edges.", "formation_energy_from_the_elements_in_mid_gap": {"about": "The guest comes from its element at 0 K, and any atom that it replaces returns to its own, so no compound limits their chemical potentials. The Fermi level is in the middle of HSE06's gap, and each method has its own lowest charge there. The elements have r²SCAN's structures and magnetic orders in each method, but for weak moments and moves worth under 0.05 eV, and any change that r²SCAN found in a larger supercell is added in each. Unless it's noted otherwise, the r²SCAN and rev-vdW-DF2 values are VASP's, shifted by our DFT code's difference from it on single points in r²SCAN. The HSE06 value comes from the same code and supercells as its levels, with no dispersion forces. The rev-vdW-DF2 value comes from single points in VASP on r²SCAN's structures and spins, at each charge within 0.5 eV of the lowest in r²SCAN. HSE06's and rev-vdW-DF2's formation energies haven't been checked against measurements.", "r²SCAN": {"program": "VASP, shifted towards our DFT code", "charge": 2, "energy_eV": 1.16}, "HSE06": {"program": "our DFT code", "charge": 2, "energy_eV": 1.22, "by_charge_with_fermi_level_at_valence_band_top_eV": {"+2": -0.93, "0": 2.37}}, "rev-vdW-DF2": {"program": "VASP, shifted towards our DFT code", "charge": 2, "energy_eV": 1.22}, "agreement": {"on_the_sign": "they agree", "spread_eV": 0.06, "spread_as_percent_of_the_mean_size": 5}}, "explaining_quantities": {"about": "These are for the first supercell, and the charges that came out stable, except those whose energy is only an estimate. Each functional relaxes from the last one's structure, and stops once it's predicted to gain under 8 meV more (16 in r²SCAN, after its first step), so distances may be a few hundredths of an Å off its own minimum, or still the last one's. One k-point can split bonds that should be equal, by as much as 6% for a soft centre in a narrow gap, and so a splitting of that size doesn't show a real distortion. A guest's move off its site may be false too. Orbitals are Kohn–Sham ones at the supercell's one k-point, which misses the band edges, and count from that functional's own valence-band top with no correction for the cell's charge, so they aren't transition levels. The nearest atoms needn't all be bonded.", "host_band_edges_on_r²SCAN's_structure_with_the_mean_potentials_aligned": {"r²SCAN": {"valence_band_top_eV": 0.0, "conduction_band_bottom_eV": 1.87}, "HSE06": {"valence_band_top_eV": -0.21, "conduction_band_bottom_eV": 1.94}}, "host_static_permittivity_in_r²SCAN_principal_values": [11.2, 11.2, 11.2], "r²SCAN": {"moments_and_shares": "within VASP's atomic spheres", "by_charge": {"+2": {"no_atom_moved_in_this_functional": true, "nearest_atoms_Å": {"As": [2.57, 2.57, 2.58, 2.58], "Al": [2.99, 3.0, 3.0, 3.01], "In": [3.05, 3.07]}, "largest_move_of_a_host_atom_Å": 0.18, "the_cell's_moment_μB": 0, "highest_filled_orbital": {"eV": -0.55, "percent_on_the_guest": 0}, "lowest_empty_orbital": {"eV": 1.98, "percent_on_the_guest": 8}}, "0": {"nearest_atoms_Å": {"As": [2.44, 2.7, 2.75, 2.79], "In": [2.67]}, "largest_move_of_a_host_atom_Å": 2.28, "the_cell's_moment_μB": 0, "highest_filled_orbital": {"eV": 0.83, "percent_on_the_guest": 1}, "lowest_empty_orbital": {"eV": 2.2, "percent_on_the_guest": 1}}}}, "HSE06": {"moments_and_shares": "Hirshfeld's and Voronoi's, in our DFT code", "by_charge": {"+2": {"nearest_atoms_Å": {"As": [2.56, 2.56, 2.57, 2.57], "Al": [3.0, 3.0, 3.01, 3.01], "In": [3.05, 3.06]}, "largest_move_of_a_host_atom_Å": 0.16, "the_cell's_moment_μB": 0, "highest_filled_orbital": {"eV": -0.59, "percent_on_the_guest": 0}, "lowest_empty_orbital": {"eV": 2.28, "percent_on_the_guest": 7}}, "0": {"nearest_atoms_Å": {"As": [2.44, 2.71, 2.75, 2.78], "In": [2.69]}, "largest_move_of_a_host_atom_Å": 2.27, "the_cell's_moment_μB": 0, "highest_filled_orbital": {"eV": 0.9, "percent_on_the_guest": 2}, "lowest_empty_orbital": {"eV": 2.49, "percent_on_the_guest": 3}}}}, "DD-RSH-CAM": {"moments_and_shares": "Hirshfeld's and Voronoi's, in our DFT code", "by_charge": {"+2": {"nearest_atoms_Å": {"As": [2.56, 2.56, 2.57, 2.57], "Al": [3.0, 3.0, 3.0, 3.01], "In": [3.05, 3.06]}, "largest_move_of_a_host_atom_Å": 0.17, "the_cell's_moment_μB": 0, "highest_filled_orbital": {"eV": -0.59, "percent_on_the_guest": 0}, "lowest_empty_orbital": {"eV": 2.37, "percent_on_the_guest": 7}}, "0": {"nearest_atoms_Å": {"As": [2.44, 2.71, 2.75, 2.78], "In": [2.69]}, "largest_move_of_a_host_atom_Å": 2.28, "the_cell's_moment_μB": 0, "highest_filled_orbital": {"eV": 0.93, "percent_on_the_guest": 3}, "lowest_empty_orbital": {"eV": 2.58, "percent_on_the_guest": 3}}}}}, "structure": {"host": {"relaxed_in": "r²SCAN", "relaxed_by": "our DFT code", "cell": {"a": 5.781}, "sites": [["In", "1a", 0, 0, 0], ["Al", "3c", 0, 0.5, 0.5], ["As", "4e", 0.2605, 0.2605, 0.2605]], "starting_structure": "an ordered model of a disordered alloy, made by putting other elements into a structure from the Materials Project or the Crystallography Open Database and relaxing it with the learned potential PET-OMat"}, "defect_in_r²SCAN": {"supercell_vectors_Å": [[-5.781, -5.781, 5.781], [-5.781, 5.781, 5.781], [-5.781, 0.0, -11.561]], "the_16_nearest_atoms_from_the_guest_by_charge_Å": {"+2": [["As", -1.41, 1.52, 1.51], ["As", 1.42, -1.52, 1.51], ["As", 1.42, 1.51, -1.53], ["As", -1.4, -1.53, -1.53], ["Al", 0.01, 0.0, 2.99], ["Al", 0.01, -3.0, -0.01], ["Al", 0.01, 3.0, -0.01], ["Al", 0.0, 0.0, -3.01], ["In", -3.05, -0.01, -0.01], ["In", 3.07, -0.01, -0.01], ["As", 1.41, 4.29, 1.51], ["As", 1.41, 1.51, 4.29], ["As", -1.41, 4.28, -1.53], ["As", -1.38, -1.53, 4.3], ["As", -1.4, 1.51, -4.3], ["As", -1.39, -4.31, 1.51]], "0": [["As", -1.35, 1.49, -1.37], ["In", 1.61, -1.47, 1.54], ["As", -1.27, -1.67, 1.7], ["As", 1.75, -1.67, -1.3], ["As", 1.74, 1.38, 1.7], ["Al", -2.64, -0.12, -2.67], ["Al", -2.66, 2.77, 0.23], ["Al", 0.25, 2.77, -2.68], ["Al", -2.63, -3.07, 0.24], ["Al", 0.26, -3.07, -2.65], ["Al", -2.64, -0.18, 3.08], ["Al", 3.13, -0.17, -2.65], ["Al", 0.28, 2.75, 3.11], ["Al", 3.15, 2.75, 0.25], ["As", -3.98, -1.64, -1.27], ["Al", 0.19, -3.14, 3.21]]}}}, "notes": {"on all the methods": ["Charges from +2 to 0 were calculated, in a supercell of 48 atoms whose images lie 10.0 Å apart. There, at one mean-value k-point, away from Γ, VASP relaxed 93 defect structures with PBEsol, and then, with r²SCAN, the best at each charge that the defect held. A relaxation stops, often at its first step in the second functional, once it is predicted to gain under 4 meV more in the first or 8 meV in the second (16 after its first step), and that gain is counted. One that runs out of steps may have up to 50 meV left. The size correction (after Kumagai and Oba) uses a static permittivity of 11.2. Of the structures in PBEsol, 72 began from random places, at charges of +2, +1 and 0, and seven of these came to no usable end. An earlier best structure at each such charge was also relaxed further in PBEsol, towards a tolerance of 0.2 meV. Where PBEsol left other forms near the best there, the lowest few were relaxed in r²SCAN too. Last, two in PBEsol began from the best structure of a nearby charge. That stage, with its finds carried to nearby charges, lowered the first supercell's own state by 0.69 eV at 0.", "No run was made at a negative charge, since the search stops where PBEsol shows no level of the defect's own for more electrons, so such a state isn't ruled out.", "Only its likeliest places and some random ones were calculated, so a lower one may have been missed.", "A guest that takes a host atom's site, and leaves that atom between the others, can count as this defect too, but the search often misses such forms. The values aren't compared with those of the two as separate defects, which may cost less.", "At a charge of 0 it has in effect taken one In's site in the first supercell, so the atom without a site is the host's.", "Only the nearest neighbours are listed, so longer bonds may be left out.", "Every value leaves out spin–orbit coupling, which in r²SCAN narrows the host's gap by 0.10 eV (5%).", "The host was relaxed with its symmetry kept. On a coarser k-mesh that both codes took, VASP's gap with the supercell's PAW files differs from our DFT code's in HSE06 by +0.001 eV (+0.0%), and in DD-RSH-CAM by +0.015 eV (+0.7%).", "DD-RSH-CAM's share of exact exchange comes from the electronic permittivity in r²SCAN, and wasn't made self-consistent. Fitted to the screening in the random-phase approximation on r²SCAN's bands, its inverse range is 1.19 Å⁻¹.", "The search can still miss a lower structure. In 91 settled defects of a random sample, twelve further random starting structures at each charge that they held lowered the least energy at some Fermi level by over 0.1 eV in 11, in r²SCAN's first supercell. The median of those falls was 0.4 eV (17% of the gap), and the largest 1.9 eV. Counting unstable charges too, 27 of 424 states fell by over 0.1 eV. This record's search had one more round than was tested there, and how often that still misses a structure wasn't measured.", "To scale any error here, 0.1 eV is 4.6% of this crystal's gap in HSE06. The tests and other runs of ours that the methods' notes cite mostly used earlier builds of the programs."], "on r²SCAN": ["Aligned by the mean electrostatic potential, HSE06's valence-band top lies 0.21 eV below r²SCAN's, and its conduction-band bottom 0.07 eV above r²SCAN's, whose gap is 1.87 eV with the supercell's settings. Unless it is said below, a deep level stays put while those edges move, so its depth changes by that edge's shift.", "With r²SCAN, VASP also relaxed the states that are stable or nearly so in a larger supercell, of 96 atoms whose images lie 14.2 Å apart, and corrected them likewise. That changed their energies by −0.02 eV at +2, +0.03 eV at +1 and −0.10 eV at 0. The results include those changes, while the structures and the relaxation that follows a capture are the first cell's. Any other charge takes the change of the nearest one that was repeated. Counting from the valence-band top, the first cell alone gave (+2/0) at 1.70 eV.", "The level (+2/0) takes more than one electron at once (negative U), and there the charge +1 lies 0.28 eV higher.", "At a charge of +2, it has 4 As at 2.57 Å, 4 Al at 3.00 Å and 2 In at 3.05 to 3.07 Å. At a charge of 0, it has 4 As at 2.44 to 2.79 Å and 1 In at 2.67 Å, and one In atom has moved 2.3 Å away from it.", "These energies put the crystal 11 meV per atom above its competing phases of other formulas, which is within the functional's error, so it is taken as level with them, which narrows the chemical potentials' range or fixes them. From its element at 0 K, whatever else that would form, it costs 0.80 eV less.", "The following capture's numbers are only for information, and aren't settled, since a carrier has a wide orbital, which so small a cell confines. At a charge of 0 the defect can capture a hole from the valence-band top, which frees 1.38 eV. The atoms then rearrange, by 26.6 amu^½ Å in mass-weighted distance. An atom moves by 1.5 Å or more, even to the nearest copy of the final structure. Any error in HSE06's gap passes into these energies. So this capture's relaxation probably includes a step from one well to another, which one pair of parabolas doesn't describe, and no phonon energy, Huang–Rhys factor, barrier or width is given. This capture is at the level (+1/0), 1.38 eV above the valence-band top and 0.77 eV below the conduction-band bottom. That isn't among the levels above, since the state at a charge of +1 misses being stable by 0.28 eV where it comes nearest. In that state, with one unpaired electron and 51% of the atoms' spin on one Mg, four Al and three In, it has 4 As at 2.59 Å, 4 Al at 2.97 to 3.02 Å and 2 In at 3.04 Å. The guest has a host atom's site at a charge of 0 but not at +1, so the zero-phonon line and any relaxation energy include that rearrangement, which a capture may not bring about.", "With the Fermi level less than 0.10 eV above the valence-band top its energy is below zero, so it would form until it had pushed the Fermi level back.", "The chemical potentials rest on energies at 0 K in r²SCAN, by our DFT code, of the elements, the host and any competing phases, each relaxed within its symmetry and searched for lower magnetic states in small cells. Those phases were picked from lists of known and predicted crystals by earlier calculations and learned potentials' estimates, so one may have been missed. Unmeasured cells that seem to be only the host with a little of the guest weren't counted."], "on HSE06": ["Our DFT code then relaxed the perfect cell and three of the defect's structures in HSE06, on the same lattice. The perfect cell's atoms moved by up to 0.01 Å, which gained 0.00 eV, and the defect's structures were given the same moves beforehand. The valence-band top and the gap of 2.15 eV are HSE06's by our DFT code for the crystal's own cell, whose atoms were relaxed likewise, but on a k-mesh and with its symmetry kept. That hardly changed the gap.", "At each structure's end our DFT code searched for a lower electronic state, with the net spin free. The atoms were held in that search, so it can miss a state that is lower only once they have moved. For the states that count it found none more than 0.03 eV lower.", "With r²SCAN, VASP also relaxed the states that are stable or nearly so in a larger supercell, of 96 atoms whose images lie 14.2 Å apart, and corrected them likewise. That changed their energies by −0.02 eV at +2, +0.03 eV at +1 and −0.10 eV at 0. HSE06 wasn't run in that cell, and its energies at those charges are given the same changes. Any other charge takes the change of the nearest one that was repeated.", "As the Fermi level rises through the gap, the defect's charge goes from +2 to 0. (+2/0) lies 1.65 eV above the valence-band top and 0.50 eV below the conduction-band bottom. It takes more than one electron at once (negative U), and there the charge +1 lies 0.18 eV higher. No negative state was found to be stable in the gap.", "Counting from the valence-band top, the study from r²SCAN's energies, in the same gap, has (+2/0) at 1.66 eV.", "At a charge of +2, it has 4 As at 2.56 Å, 4 Al at 3.01 Å and 2 In at 3.05 Å. At a charge of 0, it has 4 As at 2.44 to 2.78 Å and 1 In at 2.69 Å, and one In atom has moved 2.3 Å away from it.", "The defect's own relaxation in HSE06 gained 0.00 eV at +2, 0.00 eV at +1 and 0.02 eV at 0.", "The following capture's numbers are only for information, and aren't settled, since one of its two states isn't counted as stable. At a charge of 0 the defect can capture a hole from the valence-band top, which frees 1.47 eV. The atoms then rearrange, by 26.6 amu^½ Å in mass-weighted distance, and give 0.73 eV to phonons, so the emission peaks at 0.74 eV. An atom moves by 1.5 Å or more, even to the nearest copy of the final structure. Any error in HSE06's gap passes into these energies. So this capture's relaxation probably includes a step from one well to another, which one pair of parabolas doesn't describe, and no phonon energy, Huang–Rhys factor, barrier or width is given. This capture is at the level (+1/0), 1.47 eV above the valence-band top and 0.68 eV below the conduction-band bottom. That isn't among the levels above, since the state at a charge of +1 misses being stable by 0.18 eV where it comes nearest. In that state, with one unpaired electron, it has 4 As at 2.59 Å, 4 Al at 2.96 to 3.02 Å and 2 In at 3.04 Å. The guest has a host atom's site at a charge of 0 but not at +1, so the zero-phonon line and any relaxation energy include that rearrangement, which a capture may not bring about."], "on DD-RSH-CAM": ["Our DFT code then relaxed the perfect cell and three of the defect's structures in DD-RSH-CAM, on the same lattice. The perfect cell's atoms hardly moved. The valence-band top and the gap of 2.26 eV are DD-RSH-CAM's by our DFT code for the crystal's own cell, whose atoms were relaxed likewise, but on a k-mesh and with its symmetry kept. That hardly changed the gap. DD-RSH-CAM's share of exact exchange falls from 100% at short range to 11% at long range, which is the inverse of the crystal's electronic permittivity, and is half way between at 0.4 Å.", "At each structure's end our DFT code searched for a lower electronic state, with the net spin free. The atoms were held in that search, so it can miss a state that is lower only once they have moved. For the states that count it found none more than 0.03 eV lower.", "With r²SCAN, VASP also relaxed the states that are stable or nearly so in a larger supercell, of 96 atoms whose images lie 14.2 Å apart, and corrected them likewise. That changed their energies by −0.02 eV at +2, +0.03 eV at +1 and −0.10 eV at 0. DD-RSH-CAM wasn't run in that cell, and its energies at those charges are given the same changes. Any other charge takes the change of the nearest one that was repeated.", "As the Fermi level rises through the gap, the defect's charge goes from +2 to 0. (+2/0) lies 1.72 eV above the valence-band top and 0.53 eV below the conduction-band bottom. It takes more than one electron at once (negative U), and there the charge +1 lies 0.12 eV higher. No negative state was found to be stable in the gap.", "Counting from the valence-band top, the study from r²SCAN's energies, in HSE06's gap of 2.2 eV, has (+2/0) at 1.66 eV. That puts (+2/0) 0.49 eV below HSE06's conduction-band bottom.", "At a charge of +2, it has 4 As at 2.56 Å, 4 Al at 3.00 Å and 2 In at 3.05 Å. At a charge of 0, it has 4 As at 2.44 to 2.78 Å and 1 In at 2.69 Å, and one In atom has moved 2.3 Å away from it.", "The defect's own relaxation in DD-RSH-CAM gained 0.00 eV at +2, 0.00 eV at +1 and 0.02 eV at 0.", "The following capture's numbers are only for information, and aren't settled, since one of its two states isn't counted as stable. At a charge of 0 the defect can capture a hole from the valence-band top, which frees 1.61 eV. The atoms then rearrange, by 26.6 amu^½ Å in mass-weighted distance, and give 0.76 eV to phonons, so the emission peaks at 0.84 eV. An atom moves by 1.5 Å or more, even to the nearest copy of the final structure. Any error in DD-RSH-CAM's gap passes into these energies. So this capture's relaxation probably includes a step from one well to another, which one pair of parabolas doesn't describe, and no phonon energy, Huang–Rhys factor, barrier or width is given. This capture is at the level (+1/0), 1.61 eV above the valence-band top and 0.65 eV below the conduction-band bottom. That isn't among the levels above, since the state at a charge of +1 misses being stable by 0.12 eV where it comes nearest. In that state, with one unpaired electron, it has 4 As at 2.59 Å, 4 Al at 2.97 to 3.02 Å and 2 In at 3.04 Å. The guest has a host atom's site at a charge of 0 but not at +1, so the zero-phonon line and any relaxation energy include that rearrangement, which a capture may not bring about."]}, "run_times": ["HSE06 single point, with a search for lower states, in our DFT code, 2 runs (48 to 49 atoms): 114 to 124 s each on 8 vCPUs (AMD EPYC).", "HSE06 relaxation, with a search for lower states, in our DFT code, 5 runs (48 to 49 atoms): 80 to 575 s each on 8 vCPUs (AMD EPYC, Intel Xeon).", "HSE06 band edges of the host in our DFT code, 2 runs (8 atoms): 7 to 12 s each on 16 vCPUs (AMD EPYC).", "HSE06 relaxation of the host's own cell in our DFT code (8 atoms): 13 s on 8 vCPUs (AMD EPYC).", "DD-RSH-CAM single point, with a search for lower states, in our DFT code, 2 runs (48 to 49 atoms): 121 to 158 s each on 8 vCPUs (AMD EPYC).", "DD-RSH-CAM relaxation, with a search for lower states, in our DFT code, 5 runs (48 to 49 atoms): 56 to 392 s each on 8 vCPUs (AMD EPYC, Intel Xeon).", "DD-RSH-CAM band edges of the host in our DFT code, 2 runs (8 atoms): 8 to 15 s each on 16 vCPUs (AMD EPYC).", "DD-RSH-CAM relaxation of the host's own cell in our DFT code (8 atoms): 19 s on 8 vCPUs (AMD EPYC).", "HSE06 single point of a reference in our DFT code (2 atoms): 17 s on 8 vCPUs (AMD EPYC).", "r²SCAN single point, with a search for lower states, in our DFT code, 3 runs (48 to 49 atoms): 37 to 50 s each on 8 vCPUs (AMD EPYC, Intel Xeon).", "r²SCAN single point of a reference in our DFT code (2 atoms): 4 s on 8 vCPUs (AMD EPYC)."]}